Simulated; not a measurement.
{"formula": "Ti6InSn", "space_group": "Amm2", "property": "surface energy and work function", "of": {"face": "(0 0 1)", "terminations": ["In, with Ti at 0.25 Å beneath it as cut", "Sn, with Ti at 0.26 Å beneath it as cut"]}, "method": {"name": "r²SCAN on a slab", "program": "dft", "known_error": "In our r²SCAN tests on four faces of Fe and Ni, work functions were 0.25 to 1.0 eV too low, and Fe's mean surface energy matched measurement; other magnets' are untested."}, "notes": ["The slab was started in the crystal's magnetic order, and no other was tried at the face.", "The surface stress is rough: in our test on one face of a metal, it went from 0.8 to 1.9 N/m with the mesh and the thickness.", "The moments are sizes, for each element's outermost atoms, however deep those lie. Each is within a sphere whose radius is about 0.4 of its atom's shortest bond, so a change in that bond at the face changes the value by that alone.", "The slab's two sides differ, so its energy and stress are their means, and any pair of numbers is in the order of the terminations.", "The slab is bare and stoichiometric. A learned potential (PET-OMat) chose its cut and starting positions, from which r²SCAN relaxed it, with its middle held. A reconstruction may have been missed, and no other thickness was tried.", "The values leave out spin–orbit coupling."], "caution": "The crystal's structure or ground state is in some doubt; see the notes after the results.", "structure": {"cell": {"a": 4.752, "b": 6.121, "c": 9.967}, "sites": [["Ti", "2a", 0, 0, 0], ["Ti", "2b", 0.5, 0, 0.2843], ["Ti", "4d", 0, 0.2406, 0.7331], ["Ti", "4e", 0.5, 0.2417, 0.5541], ["In", "2a", 0, 0, 0.4751], ["Sn", "2b", 0.5, 0, 0.8107]], "relaxed_in": "r²SCAN", "starting_structure": "a calculated one from the Open Quantum Materials Database", "slab": {"atoms": 32, "thickness_A": 19.9, "surface_cell": {"a": 4.75, "b": 6.12, "gamma": 90.0}}}, "values": {"mean_surface_energy_J_per_m2": 1.6, "work_function_eV": [4.47, 4.37], "mean_tensile_surface_stress_averaged_over_directions_N_per_m": 1.0, "outer_atoms_move_out_from_slab_middle_A": [{"In": 0.12}, {"Sn": 0.07}], "moment_within_spheres_of_topmost_atoms_μB": [{"Ti": 1.28}, {"Ti": 1.28}], "their_moment_within_spheres_in_the_crystal_μB": [{"Ti": 0.99}, {"Ti": 1.02}]}, "ground_state": {"method": "r²SCAN", "program": "dft", "energy_above_hull_meV_per_atom": 7, "magnetic_order": "antiferromagnetic"}, "notes_on_the_results": {"notes": ["The cut breaks 13.8 Ti–In (2.89 to 3.04 Å), 13.8 Ti–Sn (2.90 to 3.03 Å) and 13.8 Ti–Ti (3.04 to 3.07 Å) bonds per nm², for the two new faces together.", "The remaining notes are on the crystal's structure and ground state.", "The crystal's relaxation began in space group P-6m2 with 8 atoms in the primitive cell, and didn't keep that symmetry.", "Only some starts reach its moments, and DFT often gives such a metal moments that the real one lacks, so this one's may not be real."]}, "run_times": {"this_property": ["The learned potential PET-OMat, first guess at the structure, which DFT may not use (16 atoms): 12 s on 4 vCPUs (AMD EPYC).", "The learned potential PET-OMat, screening and relaxations of candidate slabs, 3 runs (at most 96 atoms): from 46 s (1 face) to 3.1 min (12 faces) on 16 vCPUs (AMD EPYC), summing to 5.9 min.", "r²SCAN relaxation in a fixed cell, 3 runs (spin-polarised, cell with vacuum): from 4.8 min (32 atoms, 48 k-points, 5 steps) to 12 min (48 atoms, 32 k-points, 8 steps) on 16 vCPUs (Intel Xeon), summing to 25 min.", "r²SCAN single point, 6 runs (spin-polarised): from 91 s (16 atoms, 756 k-points) to 9.6 min (48 atoms, 60 k-points, cell with vacuum) on 16 vCPUs (Intel Xeon), summing to 30 min.", "Together these used 16 vCPU-hours.", "These runs were for 3 cuts of its faces together."]}}